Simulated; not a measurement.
{"material": "amorphous SiO₂/largely crystalline HfO₂ with an oxide layer of 75% Po and 25% Ga", "family": "dipole layers between amorphous silica and largely crystalline hafnia", "design": {"dopant": "Po", "codopant": "Ga", "share": 25}, "added_cations_1e14_per_cm2": {"Ga": 1.81, "Po": 5.44}, "method": "Learned potentials made this structure. NEP89 quenched the two films, and PET-MAD relaxed them, and then, with every mass set to 25 u, melted the middle of the stack at 5000 K, held it at 3200 K for 4.5 ps, cooled it to 1400 K in 9 ps and then to 100 K, and relaxed it. r²SCAN at 500 eV (PAW, Γ point, dipole correction) then relaxed it for up to 12 steps, towards 0.12 eV/Å. Atoms tagged 0 stayed where the potentials put them, and those tagged 2 moved as one body. The undoped stacks' and crystalline oxides' values were calculated beforehand in the DFT code, with the same PAW files. A threshold shift is the vacuum step of a blank, which is the same stack with a layer of HfO₂, less this stack's.", "check_against_measurements": "This method missed its check: for six elements, differences between mean shifts were 0.32 V off, where 0.25 was allowed and predicting no change gives 0.44. That supports a large change's direction, and not its size. The other quantities are unchecked. No measured shift was compared for Ga. No measured shift was compared for Po.", "limits": "There is no silicon channel, gate metal or fixed charge, and the layer was put at the interface by hand. The potentials have no explicit long-range electrostatics. PET-MAD's energies favour large dipoles more than r²SCAN's do, so it probably exaggerates differences between layers. The slab's free faces can set its gap. The melt's height is fixed by an assumed volume for each oxide, which the added thickness mostly repeats.", "note": "This is one small glass. Its step scatters from glass to glass by 0.6 to 1.2 V, depending on the layer, so only the mean of many is a prediction. A state's shares are as the DFT code divides it among the atoms, and another division would give other shares.", "zero_of_the_shifts": "The blank only adds HfO₂ to HfO₂, which should shift nothing, yet its vacuum step lies 0.26 ± 0.05 V from that of the stack with no layer, for an unknown cause. So the zero of these shifts is unsure by about that much, and those from the blank were mostly more negative than the measured ones.", "threshold_shift_of_all_cells_V": {"mean": -0.705, "standard_error": 0.066, "cells": 123, "mean_from_the_stack_with_no_layer": -0.446}, "r2SCAN": {"vacuum_step_hafnia_less_silica_eV": -1.112, "slab_gap_eV": 3.202, "highest_filled_state_shares": {"O": 0.95, "Si": 0.0, "Hf": 0.04, "Po": 0.01, "Ga": 0.0}, "lowest_empty_state_shares": {"O": 0.47, "Si": 0.04, "Hf": 0.0, "Po": 0.48, "Ga": 0.0}, "threshold_shift_V": -1.274, "largest_force_left_eV_per_angstrom": 0.083, "dopants": {"Ga": {"effective_coordination_number": 4.82, "oxygen_bond_angstrom": 1.943, "share_of_its_oxygens_on_Si": 0.1, "share_of_its_oxygens_on_Hf": 0.7}, "Po": {"effective_coordination_number": 3.74, "oxygen_bond_angstrom": 2.096, "share_of_its_oxygens_on_Si": 0.5, "share_of_its_oxygens_on_Hf": 0.5}}, "Si_O_Si_bridges": 40, "oxygens_on_one_Si": 16, "O_O_bonds": 0}, "structure_from_the_learned_potentials": {"cell_angstrom": [10.5, 10.5, 29.0], "elements": "O Si Si Si O O O Si O O O Si Si O Si O Si Si Si O Si O O Si O O O Si Si O O O O O Si O O Si O O Si O O O O Si O O Si O O O O Si O Si O O O Si Si O O Si O O O O O O O O Hf O O Hf O O O O Hf O O Hf Hf O Hf O O O Hf O Hf O O O O O Hf O Hf O O O Hf O O Hf O O Hf Hf O O Hf O O O O Hf Hf O O O O Hf O Hf O O Hf O O O Hf O O O Hf O Hf O O Hf Po Po O O Po O O O O O O O Po O O O Ga O Ga O Po O Po", "tags": "11100011111001000110111001011001110001011000001100101011000001110010000121212211121221122211111221212111221211112122221122111122221211222222112111111111111111111111111", "positions_angstrom": [[1.291, 10.259, 13.255], [4.245, 4.751, 11.212], [6.539, 7.195, 9.032], [1.159, 3.825, 5.855], [6.919, 7.622, 5.871], [6.469, 1.469, 6.092], [10.096, 4.327, 9.85], [9.192, 1.517, 11.378], [1.421, 9.745, 10.624], [2.406, 7.976, 12.489], [7.054, 6.654, 15.537], [8.874, 3.632, 6.181], [10.361, 4.846, 8.356], [5.266, 8.449, 16.077], [3.841, 4.795, 5.659], [1.033, 4.197, 7.442], [7.846, 0.888, 6.77], [7.181, 0.518, 9.85], [4.683, 9.603, 9.784], [4.77, 3.497, 5.26], [5.815, 3.488, 13.485], [7.724, 1.837, 10.679], [8.03, 1.872, 18.094], [8.081, 8.376, 6.755], [1.217, 0.791, 8.092], [7.241, 2.762, 13.773], [1.856, 8.238, 7.273], [10.268, 6.603, 12.891], [0.574, 10.412, 9.371], [8.982, 2.022, 6.474], [10.392, 9.069, 8.725], [5.613, 4.192, 11.993], [5.553, 8.256, 9.724], [7.775, 9.771, 10.686], [2.26, 1.358, 6.989], [3.602, 4.779, 7.258], [3.718, 9.927, 8.483], [2.257, 4.774, 13.396], [2.317, 4.683, 5.067], [10.111, 0.961, 10.155], [1.279, 9.106, 12.134], [7.567, 8.204, 8.314], [1.594, 2.268, 5.841], [10.159, 4.002, 5.229], [4.715, 6.122, 5.338], [6.066, 3.047, 6.143], [4.138, 6.381, 11.187], [5.568, 0.462, 9.831], [0.318, 7.854, 7.748], [0.245, 6.421, 8.522], [10.433, 8.113, 12.274], [8.157, 9.908, 6.214], [9.877, 6.698, 14.462], [4.162, 3.597, 8.201], [9.622, 2.948, 11.987], [3.957, 7.806, 12.028], [7.372, 3.883, 5.619], [3.384, 2.216, 7.802], [7.768, 0.681, 8.355], [3.17, 9.232, 7.106], [5.41, 7.195, 6.347], [4.154, 4.075, 9.744], [7.211, 6.085, 9.961], [10.496, 6.712, 15.964], [5.585, 6.609, 7.862], [2.811, 0.039, 6.213], [4.046, 9.252, 11.236], [9.612, 7.793, 6.628], [8.996, 4.578, 7.503], [4.389, 8.449, 6.415], [5.712, 3.369, 7.715], [8.958, 5.931, 12.201], [4.16, 0.04, 23.505], [1.338, 0.191, 18.276], [5.632, 0.041, 22.12], [7.98, 0.148, 19.762], [2.867, 8.797, 23.877], [8.152, 7.039, 21.925], [1.78, 7.069, 18.363], [4.048, 8.902, 19.596], [2.878, 0.088, 19.681], [8.156, 3.54, 21.926], [7.401, 8.757, 20.342], [4.16, 3.54, 23.507], [6.744, 5.293, 22.411], [6.296, 0.201, 13.142], [10.137, 1.451, 17.944], [5.627, 7.041, 22.117], [0.061, 1.79, 23.928], [0.06, 8.792, 23.93], [5.886, 1.841, 18.046], [2.163, 1.943, 20.276], [8.438, 3.342, 19.705], [6.801, 1.818, 20.228], [6.994, 4.259, 17.559], [2.907, 0.041, 21.919], [5.308, 8.789, 23.933], [1.541, 8.867, 20.266], [9.412, 3.54, 23.508], [9.799, 7.356, 19.04], [1.494, 5.295, 22.406], [4.428, 5.648, 16.803], [9.52, 1.635, 20.047], [2.026, 1.111, 15.514], [1.497, 1.792, 22.404], [0.376, 7.044, 22.115], [1.18, 5.657, 16.263], [6.747, 1.79, 22.413], [4.205, 0.968, 18.553], [4.549, 2.472, 13.652], [0.437, 5.358, 18.635], [8.071, 6.848, 19.856], [5.632, 3.541, 22.12], [6.903, 5.144, 20.196], [1.496, 8.793, 22.403], [0.381, 0.042, 22.114], [0.058, 5.292, 23.93], [5.305, 5.292, 23.933], [6.679, 6.993, 18.326], [3.148, 3.707, 19.794], [9.41, 7.041, 23.507], [8.158, 0.034, 21.927], [4.956, 3.466, 18.882], [6.141, 1.392, 16.009], [9.874, 1.55, 15.891], [0.526, 8.761, 18.353], [2.905, 3.543, 21.923], [9.415, 0.038, 23.506], [8.118, 5.293, 23.881], [8.121, 1.793, 23.882], [2.892, 4.467, 16.26], [2.865, 5.297, 23.876], [10.088, 3.466, 18.264], [3.279, 5.616, 14.382], [6.745, 8.791, 22.41], [2.9, 7.05, 21.921], [0.379, 3.543, 22.115], [2.868, 1.794, 23.876], [4.157, 7.043, 23.505], [5.308, 1.79, 23.933], [3.072, 7.276, 19.851], [4.199, 5.654, 19.696], [8.118, 8.79, 23.883], [5.041, 6.657, 15.064], [7.864, 4.807, 15.813], [0.58, 1.566, 14.224], [9.331, 5.956, 16.901], [9.351, 10.014, 18.385], [8.352, 4.462, 10.939], [9.092, 0.493, 12.674], [1.672, 5.226, 20.3], [1.029, 5.624, 12.792], [0.247, 8.216, 16.43], [3.998, 2.748, 16.34], [9.396, 5.132, 19.958], [5.874, 4.732, 14.551], [7.055, 8.667, 16.97], [3.002, 4.194, 12.085], [6.537, 10.241, 18.251], [4.954, 7.675, 13.296], [7.276, 1.063, 14.569], [2.151, 4.075, 18.088], [5.631, 5.293, 18.552], [8.035, 9.908, 14.91], [4.125, 1.137, 15.161], [1.817, 3.614, 14.459], [7.717, 9.339, 12.801]]}, "structure_after_r2SCAN": {"cell_angstrom": [10.5, 10.5, 29.0], "elements": "O Si Si Si O O O Si O O O Si Si O Si O Si Si Si O Si O O Si O O O Si Si O O O O O Si O O Si O O Si O O O O Si O O Si O O O O Si O Si O O O Si Si O O Si O O O O O O O O Hf O O Hf O O O O Hf O O Hf Hf O Hf O O O Hf O Hf O O O O O Hf O Hf O O O Hf O O Hf O O Hf Hf O O Hf O O O O Hf Hf O O O O Hf O Hf O O Hf O O O Hf O O O Hf O Hf O O Hf Po Po O O Po O O O O O O O Po O O O Ga O Ga O Po O Po", "tags": "11100011111001000110111001011001110001011000001100101011000001110010000121212211121221122211111221212111221211112122221122111122221211222222112111111111111111111111111", "positions_angstrom": [[1.244, 10.501, 13.184], [4.127, 4.877, 11.154], [6.514, 7.223, 9.024], [1.159, 3.825, 5.855], [6.919, 7.622, 5.871], [6.469, 1.469, 6.092], [10.022, 4.348, 9.841], [9.158, 1.59, 11.342], [1.458, 9.861, 10.58], [2.382, 8.182, 12.526], [6.912, 6.94, 15.384], [8.874, 3.632, 6.181], [10.361, 4.846, 8.356], [5.056, 8.773, 15.86], [3.841, 4.795, 5.659], [1.033, 4.197, 7.442], [7.846, 0.888, 6.77], [7.158, 0.575, 9.839], [4.692, 9.663, 9.756], [4.77, 3.497, 5.26], [5.642, 3.67, 13.472], [7.704, 1.919, 10.626], [7.797, 2.231, 17.806], [8.081, 8.376, 6.755], [1.217, 0.791, 8.092], [7.133, 3.032, 13.673], [1.856, 8.238, 7.273], [10.147, 6.845, 12.705], [0.551, 10.44, 9.35], [8.982, 2.022, 6.474], [10.392, 9.069, 8.725], [5.472, 4.385, 11.98], [5.561, 8.307, 9.728], [7.705, 9.836, 10.713], [2.26, 1.358, 6.989], [3.602, 4.779, 7.258], [3.718, 9.927, 8.483], [2.113, 5.016, 13.234], [2.317, 4.683, 5.067], [10.065, 0.977, 10.137], [1.262, 9.304, 12.11], [7.567, 8.204, 8.314], [1.594, 2.268, 5.841], [10.159, 4.002, 5.229], [4.715, 6.122, 5.338], [6.066, 3.047, 6.143], [3.977, 6.508, 11.103], [5.551, 0.534, 9.784], [0.318, 7.854, 7.748], [0.245, 6.421, 8.522], [10.388, 8.355, 12.153], [8.157, 9.908, 6.214], [9.627, 6.961, 14.235], [4.162, 3.597, 8.201], [9.601, 3.01, 11.968], [3.889, 7.934, 11.955], [7.372, 3.883, 5.619], [3.384, 2.216, 7.802], [7.768, 0.681, 8.355], [3.17, 9.232, 7.106], [5.41, 7.195, 6.347], [4.125, 4.119, 9.724], [7.137, 6.062, 9.923], [10.264, 7.092, 15.72], [5.585, 6.609, 7.862], [2.811, 0.039, 6.213], [4.006, 9.367, 11.176], [9.612, 7.793, 6.628], [8.996, 4.578, 7.503], [4.389, 8.449, 6.415], [5.712, 3.369, 7.715], [8.885, 6.146, 11.968], [3.914, 0.464, 23.237], [1.047, 0.596, 18.003], [5.386, 0.465, 21.852], [7.777, 0.55, 19.516], [2.621, 9.222, 23.609], [7.906, 7.463, 21.658], [1.527, 7.478, 18.084], [3.81, 9.32, 19.328], [2.628, 0.496, 19.319], [7.91, 3.964, 21.659], [7.19, 9.165, 20.06], [3.914, 3.965, 23.24], [6.498, 5.717, 22.144], [6.268, 0.469, 13.071], [9.848, 1.868, 17.634], [5.381, 7.466, 21.85], [-0.185, 2.214, 23.66], [-0.186, 9.216, 23.662], [5.649, 2.199, 17.874], [2.014, 2.336, 19.963], [8.181, 3.774, 19.42], [6.559, 2.224, 19.938], [6.804, 4.613, 17.456], [2.661, 0.466, 21.651], [5.062, 9.213, 23.665], [1.306, 9.311, 19.959], [9.166, 3.964, 23.24], [9.534, 7.794, 18.781], [1.248, 5.719, 22.138], [4.204, 6.007, 16.656], [9.307, 2.079, 19.732], [1.723, 1.504, 15.524], [1.251, 2.217, 22.137], [0.13, 7.468, 21.847], [0.987, 6.083, 15.966], [6.501, 2.215, 22.145], [3.872, 1.224, 17.889], [4.408, 2.627, 13.638], [0.183, 5.766, 18.367], [7.835, 7.254, 19.617], [5.386, 3.966, 21.853], [6.66, 5.534, 19.968], [1.25, 9.217, 22.136], [0.135, 0.466, 21.846], [-0.188, 5.716, 23.663], [5.059, 5.716, 23.666], [6.418, 7.343, 18.123], [2.876, 4.156, 19.571], [9.164, 7.465, 23.24], [7.912, 0.459, 21.659], [4.668, 3.797, 18.725], [5.961, 1.744, 15.867], [9.461, 1.889, 15.514], [0.265, 9.164, 18.064], [2.659, 3.967, 21.656], [9.169, 0.463, 23.239], [7.872, 5.717, 23.613], [7.875, 2.217, 23.614], [2.652, 4.852, 16.075], [2.619, 5.721, 23.609], [9.77, 3.9, 17.885], [3.164, 5.875, 14.168], [6.499, 9.215, 22.143], [2.654, 7.474, 21.654], [0.133, 3.967, 21.847], [2.622, 2.218, 23.608], [3.911, 7.467, 23.238], [5.062, 2.215, 23.666], [2.817, 7.703, 19.584], [3.941, 6.066, 19.472], [7.872, 9.214, 23.616], [4.915, 6.919, 14.941], [7.693, 5.1, 15.712], [0.441, 1.831, 14.054], [9.141, 6.338, 16.7], [9.086, 10.417, 18.098], [8.294, 4.548, 10.919], [9.034, 0.608, 12.667], [1.41, 5.673, 20.038], [0.912, 5.882, 12.61], [-0.018, 8.614, 16.137], [3.83, 3.226, 16.183], [9.156, 5.537, 19.682], [5.728, 4.934, 14.532], [6.794, 9.054, 16.826], [2.836, 4.333, 11.964], [6.274, 10.638, 18.085], [4.998, 7.826, 13.122], [7.237, 1.37, 14.549], [1.848, 4.464, 17.86], [5.396, 5.658, 18.396], [7.807, 10.114, 14.943], [3.869, 1.46, 15.297], [1.595, 3.921, 14.32], [7.589, 9.542, 12.827]]}, "run_times": ["melt and quench of 2 cells with the learned potential PET-MAD, 64 runs (167 atoms): 2,151 to 11,276 s each on 4 vCPUs (AMD EPYC, Intel Xeon).", "r²SCAN relaxation, 127 runs (167 atoms): 520 to 3,984 s each on 16 vCPUs (AMD EPYC, Intel Xeon).", "HSE06 single point, 4 runs (167 atoms): 663 to 1,108 s each on 16 vCPUs (AMD EPYC, Intel Xeon)."]}